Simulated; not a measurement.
{"formula": "Ni3FeTe4", "space_group": "P-43m", "property": "magnetic ground state among collinear orders", "method": {"name": "r²SCAN", "program": "dft", "known_error": "On metals of V to Ni other than oxides and halides in our tests, it told rightly whether a magnet has a net moment or is an antiferromagnet in 82 of 96, made strong magnets' net moments 14% too large on average, and gave moments to 13 of 22 that have no magnetic order. Its competing phases and elements may have used any of our builds. Put on one zero, their energies agreed within 0.13 meV per atom in nine of ten, but about one magnetic run in fifty ended in another state."}, "notes": ["The moments are spins alone, and a site's is that within a sphere whose radius is about 0.4 of its atom's shortest bond.", "The values with spin–orbit coupling rest on a further run, with no atom moved and the spins started along c. All the others leave it out.", "Plain r²SCAN's moments in the antiferromagnetic metals that we tested were about right where the measured ones are large, but 1 to 2 μB too high where those are about 2 μB or less. Plain r²SCAN also gives moments, small or large, to many metals that have no magnetic order."], "caution": "Some of these results are doubtful; see the notes after them.", "structure": {"cell": {"a": 5.661}, "sites": [["Ni", "3c", 0, 0.5, 0.5], ["Fe", "1b", 0.5, 0.5, 0.5], ["Te", "4e", 0.2399, 0.2399, 0.2399]], "relaxed_in": "r²SCAN", "starting_structure": "a calculated one from the Alexandria database"}, "values": {"magnetic_order": "antiferromagnetic", "kind_of_order_is_decided_in_this_method": true, "net_moment_μB_per_formula_unit": 0.0, "site_moments_μB": {"Ni": [0.39, -0.39, 0.0], "Fe": [2.91, -2.91]}, "with_spin_orbit": {"sizes_of_spin_moments_μB": {"Ni": {"from": 0.0, "to": 0.4}, "Fe": 2.92}}, "without_it_on_the_same_k_points": {"sizes_of_spin_moments_μB": {"Ni": {"from": 0.0, "to": 0.4}, "Fe": 2.92}}, "list_of_orders": [{"order": "the ground state's order (spins opposed in 2/3 of the Fe–Fe pairs at 5.70 Å)", "energy_meV_per_magnetic_atom": -20}, {"order": "spins opposed in 1/3 of the Fe–Fe pairs at 5.70 Å (0.4 μB on only 2/3 of the Ni)", "energy_meV_per_magnetic_atom": -12.4}, {"order": "parallel spins on Fe with Ni opposed (0.5 μB on Ni)", "energy_meV_per_magnetic_atom": 0}, {"order": "spins opposed in all of the Fe–Fe pairs at 5.70 Å (no moment on Ni)", "energy_meV_per_magnetic_atom": 1.9}]}, "ground_state": {"method": "r²SCAN", "program": "dft", "energy_above_hull_meV_per_atom": 66}, "notes_on_the_results": {"notes": ["By their coarse meshes of k-points, the list's energies can be several meV off.", "Spins are opposed in 2/3 of the Fe–Fe pairs at 5.66 Å and in 2/3 at 8.01 Å. The spins form alternating (110) layers, 4.0 Å apart.", "This is the lowest state found from 16 collinear starts. The list's distances and energies, per Fe, are from rougher runs with fewer k-points, on the structure relaxed from parallel spins. With the two compared states relaxed and with the full k-points, this state lies 35 meV per Fe below the state whose large Fe spins are parallel. The list leaves out the state without moments, which lies at +706.", "In its magnetic order, a distortion strains the crystal by up to 1.7%, which is averaged out in the structure that is given."]}}